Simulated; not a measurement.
{"formula": "CoSi3P3", "space_group": "P2_1", "property": "surface energy and band edges", "of": {"face": "(1 0 2)", "termination": "Si, with P at 0.16 Å beneath it as cut"}, "method": {"name": "r²SCAN on a slab, with HSE06 for the band edges that are marked so", "program": "dft", "known_error": "In our tests on ten faces, ionisation energies were on average 0.4 eV off in HSE06 and 0.8 in r²SCAN, and up to 1.1 and 1.7 too low (MgO), and seven faces' affinities 0.3 and 0.4 eV off on average, and up to 0.9 and 1.2; the surface energy is untested."}, "notes": ["The slab has no spin, so any moment that Co would take up at the face is left out.", "The band edges are the crystal's own, and leave out the face's states in the gap.", "The cut breaks 8.1 Si–P (2.24 to 2.35 Å) and 4.0 Co–P (2.26 to 2.30 Å) bonds per nm², for the two new faces together.", "The slab is bare and stoichiometric. A learned potential (PET-OMat) chose its cut and starting positions, from which r²SCAN relaxed it, with its middle held. A reconstruction may have been missed.", "The remaining notes are on the crystal's structure and ground state.", "The gap in r²SCAN is typically 20 to 30% too narrow, by our tests."], "caution": "Some of these results are doubtful; see the notes after them.", "values": {"surface_energy_J_per_m2": 1.3, "ionisation_energy_eV": 5.88, "electron_affinity_eV": 4.4, "ionisation_energy_hse06_eV": 6.1, "electron_affinity_hse06_eV": 4.2, "gap_at_face_eV": 0.45, "filled_surface_states_above_valence_top_eV": 0.56, "empty_surface_states_below_conduction_bottom_eV": 0.48, "tensile_surface_stress_averaged_over_directions_N_per_m": 0.2, "outer_atoms_move_out_from_slab_middle_A": {"Si": -0.36}}, "structure": {"cell": {"a": 5.903, "b": 5.712, "c": 12.747, "beta": 90.1}, "sites": [["Co", "2a", 0.0078, 0, 0.3784], ["Co", "2a", 0.4811, 0.0689, 0.8852], ["Si", "2a", 0.0634, 0.5364, 0.9276], ["Si", "2a", 0.0792, 0.369, 0.4542], ["Si", "2a", 0.1734, 0.5051, 0.1805], ["Si", "2a", 0.3613, 0.9503, 0.4272], ["Si", "2a", 0.3723, 0.9707, 0.7227], ["Si", "2a", 0.473, 0.9375, 0.1717], ["P", "2a", 0.0252, 0.1264, 0.6739], ["P", "2a", 0.124, 0.1423, 0.9264], ["P", "2a", 0.1315, 0.1107, 0.2196], ["P", "2a", 0.3463, 0.5778, 0.6797], ["P", "2a", 0.4134, 0.6973, 0.9506], ["P", "2a", 0.4391, 0.5527, 0.4277]], "relaxed_in": "r²SCAN", "starting_structure": "a calculated one from the Materials Project", "slab": {"atoms": 140, "thickness_A": 21.6, "surface_cell": {"a": 5.71, "b": 17.39, "gamma": 90.0}}}, "ground_state": {"method": "r²SCAN", "program": "dft", "energy_above_hull_meV_per_atom": 0, "magnetic_order": "none"}, "notes_on_the_results": {"notes": ["The band edges in HSE06 rest on its gap for the crystal, of 1.89 eV. If this gap lies between the filled and the empty d levels of Co, HSE06 may overstate it, since in pyrite it sets such levels over 1 eV farther apart than GW does (Zhang and Jiang, 2021, Front. Chem. 9, 747972)."]}, "run_times": {"this_property": ["The learned potential PET-OMat, first guess at the structure, which DFT may not use (28 atoms): 12 s on 4 vCPUs (AMD EPYC).", "The learned potential PET-OMat, screening and relaxations of candidate slabs, 3 runs (at most 128 atoms): from 74 s (1 face) to 9.2 min (13 faces) on 16 vCPUs, summing to 15 min.", "r²SCAN relaxation in a fixed cell (84 atoms, 3 k-points, cell with vacuum, 7 steps): 93 s on 4 vCPUs (Intel Xeon 6975P-C).", "r²SCAN relaxation in a fixed cell, 11 runs (cell with vacuum): from 18 s (28 atoms, 9 k-points, 6 steps) to 11 min (168 atoms, 14 k-points, 7 steps) on 16 vCPUs, summing to 32 min.", "r²SCAN single point, 19 runs: from 17 s (28 atoms, 25 k-points, cell with vacuum) to 13 min (168 atoms, 30 k-points, cell with vacuum) on 16 vCPUs (AMD EPYC), summing to 54 min.", "r²SCAN single point, 7 runs (28 atoms): from 28 s (9 k-points, cell with vacuum) to 41 s (75 k-points) on 4 vCPUs (AMD EPYC), summing to 3.8 min.", "r²SCAN single point with band energies, 4 runs: from 11 s (28 atoms, 50 k-points, bands at 1 k-point) to 5.1 min (140 atoms, 10 k-points, bands at 18 k-points, cell with vacuum) on 16 vCPUs (AMD EPYC), summing to 7.6 min.", "r²SCAN single point with band energies (28 atoms, 18 k-points, bands at 1 k-point): 23 s on 4 vCPUs (AMD EPYC).", "HSE06 single point with band energies (28 atoms, 50 k-points, bands at 9 k-points): 69 s on 32 vCPUs (AMD EPYC).", "HSE06 single point, 2 runs (cell with vacuum): 22 min (84 atoms, 3 k-points) and 3.3 h (112 atoms, 4 k-points) on 32 vCPUs.", "HSE06 single point, 3 runs (cell with vacuum): from 4.9 min (28 atoms, 9 k-points) to 47 min (56 atoms, 8 k-points) on 16 vCPUs (AMD EPYC), summing to 57 min.", "HSE06 single point, with its SCF unconverged (112 atoms, 4 k-points, cell with vacuum): 17 min on 32 vCPUs (Intel Xeon).", "Together these used 171 vCPU-hours.", "These runs were for 5 cuts of its faces together."]}}